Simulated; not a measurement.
{"formula": "YAg4Ga2", "space_group": "Cmmm", "property": "relaxed structure and formation energy", "method": {"name": "r²SCAN", "program": "dft", "known_error": "On alloys and other crystals with few anions or none in our tests, it missed measured formation enthalpies by 0.05 eV per atom and volumes by 1.5% on average. Its competing phases and elements may have used any of our builds. Put on one zero, their energies agreed within 0.13 meV per atom in nine of ten, but about one magnetic run in fifty ended in another state."}, "notes": ["A learned potential took the relaxation's first steps, and DFT finished it. No distortion of lower symmetry was looked for, except any that an order of spins or orbitals brings, so the crystal may be unstable against one.", "The hull is built from a list of measured and predicted phases of these elements, in the same method. Most of those were relaxed by a learned potential and then loosely by DFT, which in a few left the potential's cell as it was.", "In our tests the cohesive energies of 22 transition metals missed by 0.4 eV per atom on average, and a compound carries its elements' errors in proportion.", "The states at the Fermi level are averaged over about 0.1 eV.", "A label such as Ag1 counts that element's sites, in the structure's order.", "The formation energy is relative to hcp Y (ferromagnetic in r²SCAN, unlike the real metal; the moments lower that metal by about 40 meV per Y atom), fcc Ag and α-Ga.", "Our list of phases has no other structure of this formula, so none was compared."], "values": {"formation_energy_eV_per_atom": -0.266, "energy_above_hull_meV_per_atom": 65, "cohesive_energy_eV_per_atom": 3.31, "band_gap_eV": 0.0, "states_at_fermi_level_per_eV_per_atom": 0.47, "unenhanced_sommerfeld_coefficient_mJ_per_K2_per_mol_of_atoms": 1.11, "density_g_per_cm3": 8.27, "volume_Å3_per_atom": 18.92, "magnetic_order": "none", "dimensions_of_bonding": 3, "is_polar": false, "nearest_neighbours_Å": {"Ga–Ga": 2.39, "Ag–Ga": 2.59, "Y–Ga": 3.22}, "neighbours": {"Y": "8 Ga at 3.22 Å and 8 Ag (4 at 3.41 and 4 at 3.46 Å)", "Ag1": "2 Ga at 2.61 Å (110° apart), 8 Ag (2 at 2.92, 2 at 2.93 and 4 at 2.99 Å) and 2 Y at 3.41 Å [cuboctahedron]", "Ag2": "2 Ga at 2.59 Å (107° apart), 8 Ag (2 at 2.88, 2 at 2.93 and 4 at 2.99 Å) and 2 Y at 3.46 Å", "Ga": "1 Ga at 2.39 Å, 4 Ag (2 at 2.59 and 2 at 2.61 Å) and 4 Y at 3.22 Å"}, "lowest_mixture_of_other_formulas": [{"formula": "Ag", "share_of_atoms": 0.571}, {"formula": "YGa2", "space_group": "P6/mmm", "share_of_atoms": 0.429, "formation_energy_eV_per_atom": -0.773, "structure_is_from": "the Materials Project"}], "energy_above_that_mixture_meV_per_atom": 65}, "structure": {"cell": {"a": 4.18, "b": 14.866, "c": 4.262}, "sites": [["Y", "2a", 0, 0, 0], ["Ag", "4i", 0, 0.3186, 0], ["Ag", "4j", 0, 0.1835, 0.5], ["Ga", "4j", 0, 0.4196, 0.5]], "relaxed_in": "r²SCAN", "before_relaxation": {"source": "a calculated one from the Alexandria database", "space_group": "Cmmm", "cell": {"a": 4.343, "b": 15.245, "c": 4.113}, "sites": [["Y", "2a", 0, 0, 0], ["Ag", "4i", 0, 0.3155, 0], ["Ag", "4j", 0, 0.179, 0.5], ["Ga", "4j", 0, 0.4202, 0.5]]}}, "notes_on_the_results": {"notes": ["No lower state came from starting with parallel or opposed spins."]}, "run_times": {"relaxation_and_ground_state": ["The learned potential PET-MAD, first guess at the structure, which DFT may not use (7 atoms): 10 s on 4 vCPUs (Intel Xeon).", "r²SCAN single point, 7 runs (7 atoms): from 8 s (288 k-points, light settings) to 23 s (672 k-points) on 4 vCPUs, summing to 97 s.", "r²SCAN single point, 4 runs (14 atoms, spin-polarised, light settings): from 12 s (144 k-points) to 15 s (140 k-points) on 16 vCPUs (AMD EPYC), summing to 52 s.", "r²SCAN relaxation (7 atoms, 270 k-points, 8 steps): 27 s on 4 vCPUs (Intel Xeon).", "r²SCAN single point with band energies (7 atoms, 336 k-points, bands at 302 k-points): 9 s on 16 vCPUs (AMD EPYC).", "Together these used 25 vCPU-minutes."]}}